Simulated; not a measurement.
{"property": "core-level binding energies and their shifts (XPS)", "surface": "Si(100)-(2×1), with one NH₂ and one H on each dimer, and every NH₂ on the same side of the row", "species": "Hacac (acetylacetone (enol)), after a reaction on the surface. 1 of its O is bonded to 1 Si of the surface; 1 of its C is bonded to 1 Si of the surface. It has gone into one of the slab's bonds. Within the slab 1 Si–Si bond opened.", "structure_from": "r²SCAN+rVV10 in our DFT code relaxed it, after a search with a learned potential. That search was for the whole adsorbate and met this product on the way, so other products may lie lower, and the barrier to it wasn't calculated. In that functional it lies at -1.10 eV from the clean slab and the free adsorbate.", "series": ["Core levels of the products of the adsorption of Hacac on Si(100), changing how the surface is ended"], "slab": "The slab was cut from the bulk crystal, with 7 atomic layers and an H-capped back. The lowest 2 layers and their H are held. The top's arrangement is the lowest in DFT of several that annealing with the learned potential PET-MAD-S proposed. Here its cell has 56 Si, 36 H, 4 N, 5 C and 2 O in all, on 1.18 nm², which makes 0.85 of the added species per nm².", "definition": "A binding energy is the energy that takes one electron out of that atom's core shell, with the other electrons relaxed and the nuclei held, as in the main line of an X-ray photoelectron spectrum (XPS). It counts from the clean face's vacuum level, with the substrate's own lines held where they are on the clean face, as spectra are aligned in practice. A measured spectrum counts from the sample's Fermi level, and so lies several eV lower, so it's the distances between the lines here, the substrate's included, that compare with one. A shift is this line less the other, so that a positive one is a higher binding energy. Its initial-state part is the change in the depth of the shell's Kohn–Sham level without a hole, and its final-state part is the rest, which is negative where the hole is better screened. Satellites, multiplets and vibrations are left out.", "method": "Plane-wave PAW DFT in VASP 6.6.1, in r²SCAN, HSE06 and PBEsol, all on that one structure, with a cutoff of 450 eV, real-space projectors, Gaussian smearing of 0.05 eV, a shifted 2×2 mesh, and the Coulomb kernel cut off across the vacuum. The PAW files are Si_GW, H, N_GW, C and O. Each energy is the difference of two self-consistent total energies, with and without the hole (ΔSCF). The hole is spherical and has no spin, and the rest of the core is frozen. The runs have no spin. The electron leaves the slab. Our own classical correction turns the thin slab, with a hole in every cell, into a thick solid with one hole. It treats the hole as a charge in a layered dielectric (after Komsa and Pasquarello, Phys. Rev. Lett. 110, 095505, 2013), whose permittivity is the slab's own answer to a field in r²SCAN. With a hole the bands' fillings are held, with few or no empty bands, so VASP's warnings of too few bands and of their order are expected. The energy is minimised until a step gains under 3 meV, or for at most 16 steps (twice, if those still gain over 30), in PBEsol from the ground state's orbitals, and then in each other functional from the last one's. That aims at the state which grows out of the ground state, though where the hole pulls an empty level down, electrons can drift into it. HSE06 took one point of that mesh, plus r²SCAN's change from there to the whole mesh. Charges are Bader's, from critic2, and count the hole's own. They're only a rough guide to a shift, since a hole makes its atom's basin swell, and the border between two atoms of one element moves easily. So a species' gain of Bader electrons overstates what the hole draws from the slab, most of all where its atom is bonded to the surface. A bond here is a distance within about 0.4 Å of the sum of two covalent radii.", "scale": "The calculation gives only differences, so each functional is made to match one measured line of each element, which no shift depends on: O 1s at 539.9 eV in H2O gas (as given by Ozaki et al., 2016); C 1s at 290.84 eV in CH4 gas (as given by Wang and Chong, 2025); Si 2p3/2 at 107.1 eV in SiH4 gas (our estimate from the 107.3 eV that Ozaki et al., 2016 give for Si 2p, which we take for the doublet's centre).", "known_errors": "Our lab check was on bare and ended faces of Si, Ge, diamond and SiC, small organic molecules on Si and Ge, and bare III–V faces. r²SCAN missed 31 measured shifts between two lines of one element in one sample by 0.12 eV on average, or 25% of their mean size (HSE06 by 0.12 eV and PBEsol by 0.14 eV), and by 0.6 at most, and had the right sign in 24 of the 25 of 0.2 eV or more. It missed 6 distances between lines of unlike elements by 0.17 eV on average, or 0.06% (HSE06 by 0.16 eV and PBEsol by 0.24 eV), and by 0.3 at most. In a change of those from one species or surface to another it missed by 0.23 eV, or 25% of the changes' mean size. That met our own marks. On the molecules by which we chose the PAW files, r²SCAN's shifts differed on average from those of all-electron PySCF, whose whole core relaxes, by 0.03 eV for O (2%; 8 molecules; 0.05 eV in the final-state part alone), 0.05 eV for C (1%; 10 molecules; 0.03 eV in the final-state part alone) and 0.18 eV for Si (7%; 6 molecules; 0.11 eV in the final-state part alone). In tests on a few insulators and semiconductors, a line moved by 0.03 eV on average and 0.16 at most with the holes twice as far apart, at the same coverage (21 holes, in PBEsol); by 0.03 eV on average and 0.10 at most with a thicker slab (9 holes, in PBEsol); by 0.01 eV on average and 0.08 at most with a finer k-mesh (15 holes, in PBEsol); by 0.03 eV on average and 0.13 at most with a cutoff of 600 eV and exact projectors (9 holes, in r²SCAN). No shift of a surface species from a free molecule was checked against measurements, and such a one also has the error of the face's vacuum level. The lines are for this coverage, and include the field of the species in the other cells. In three PBEsol tests outside metals, a quarter of the coverage moved a line by 0.14 to 0.37 eV, or 14 to 27% of the species' change to the vacuum level. A line also depends on its structure: bonds 0.02 Å shorter moved one molecule's Hf 4f by 0.22 eV.", "substrate": {"about": "Its own lines are of a hole on one atom near the clean slab's middle, which is only 6 Å under its outermost atoms, moved by their initial-state shifts to the mean of that element's atoms there.", "binding_energy_eV": {"Si 2p3/2": {"r²SCAN": 103.25, "HSE06": 103.36, "PBEsol": 103.39}}, "standard_deviation_of_those_atoms'_levels_in_r²SCAN_eV": {"Si": 0.16}, "electronic_permittivity_in_the_slab's_middle_in_r²SCAN": 11.2, "change_of_the_vacuum_level_from_the_clean_face's_in_r²SCAN_eV": 0.01}, "lines": [{"line": "O 1s", "atom": "O1", "which_is": "O in C5H8O2, bonded to C, and to Si of the surface", "atoms_like_it_with_itself": 1, "bond_lengths_ang": {"C": [1.44], "surface Si": [1.67]}, "hydrogen_bonds": ["accepted from O, 1.78 Å from the H"], "height_over_the_clean_face's_outermost_heavy_atom_ang": -0.3, "binding_energy_eV": {"r²SCAN": 535.9, "HSE06": 535.85, "PBEsol": 535.98}, "shifts": [{"from": "free Hacac's O bonded to C", "eV": {"HSE06": -1.33, "PBEsol": -1.35}, "initial-state_part_in_r²SCAN_eV": 0.55, "final-state_part_in_r²SCAN_eV": -1.86}], "in_r²SCAN": {"bader_charge_without_and_with_the_hole_e": [-1.41, -0.84], "species'_gain_of_bader_electrons_with_the_hole": 0.29, "correction_for_the_hole's_images_already_included_eV": 2.68}}, {"line": "C 1s", "atom": "C2", "which_is": "C in C5H8O2, bonded to O and 2 C, and to Si of the surface", "atoms_like_it_with_itself": 1, "bond_lengths_ang": {"O": [1.44], "C": [1.51, 1.53], "surface Si": [1.94]}, "height_over_the_clean_face's_outermost_heavy_atom_ang": 0.0, "binding_energy_eV": {"r²SCAN": 290.25, "HSE06": 290.35, "PBEsol": 290.31}, "shifts": [{"from": "free Hacac's C bonded to O and 2 C (the one at 292.87 eV in r²SCAN, 1.25, 1.43 and 1.50 Å from its heavy neighbours)", "eV": {"r²SCAN": -2.61, "HSE06": -2.72, "PBEsol": -2.54}, "initial-state_part_in_r²SCAN_eV": -0.43, "final-state_part_in_r²SCAN_eV": -2.18}], "in_r²SCAN": {"bader_charge_without_and_with_the_hole_e": [-0.09, -0.8], "species'_gain_of_bader_electrons_with_the_hole": 0.35, "correction_for_the_hole's_images_already_included_eV": 2.75}}, {"line": "O 1s", "atom": "O3", "which_is": "O in C5H8O2, bonded to H and C", "atoms_like_it_with_itself": 1, "bond_lengths_ang": {"H": [0.98], "C": [1.36]}, "hydrogen_bonds": ["accepted from N, 2.08 Å from the H", "donated to O, 1.78 Å from the H"], "height_over_the_clean_face's_outermost_heavy_atom_ang": 1.7, "binding_energy_eV": {"r²SCAN": 537.19, "HSE06": 537.16, "PBEsol": 537.18}, "shifts": [{"from": "free Hacac's O bonded to H and C", "eV": {"r²SCAN": -1.5, "HSE06": -1.5, "PBEsol": -1.54}, "initial-state_part_in_r²SCAN_eV": -0.2, "final-state_part_in_r²SCAN_eV": -1.3}], "in_r²SCAN": {"bader_charge_without_and_with_the_hole_e": [-1.23, -0.73], "species'_gain_of_bader_electrons_with_the_hole": 0.19, "correction_for_the_hole's_images_already_included_eV": 3.01}}, {"line": "C 1s", "atom": "C4", "which_is": "C in C5H8O2, bonded to 2 C and O", "atoms_like_it_with_itself": 1, "bond_lengths_ang": {"C": [1.34, 1.49], "O": [1.36]}, "height_over_the_clean_face's_outermost_heavy_atom_ang": 1.5, "binding_energy_eV": {"r²SCAN": 290.32, "HSE06": 290.4, "PBEsol": 290.33}, "shifts": [{"eV": {"r²SCAN": -2.55, "HSE06": -2.61, "PBEsol": -2.54}, "initial-state_part_in_r²SCAN_eV": -0.88, "final-state_part_in_r²SCAN_eV": -1.67}], "in_r²SCAN": {"bader_charge_without_and_with_the_hole_e": [0.37, -0.62], "species'_gain_of_bader_electrons_with_the_hole": 0.23, "correction_for_the_hole's_images_already_included_eV": 2.96}}, {"line": "C 1s", "atom": "C5", "which_is": "C in C5H8O2, bonded to H and 2 C", "atoms_like_it_with_itself": 1, "bond_lengths_ang": {"H": [1.08], "C": [1.34, 1.51]}, "height_over_the_clean_face's_outermost_heavy_atom_ang": 0.8, "binding_energy_eV": {"r²SCAN": 288.2, "HSE06": 288.26, "PBEsol": 288.28}, "shifts": [{"from": "free Hacac's C bonded to H and 2 C", "eV": {"r²SCAN": -1.94, "HSE06": -1.9, "PBEsol": -1.96}, "initial-state_part_in_r²SCAN_eV": -0.2, "final-state_part_in_r²SCAN_eV": -1.74}], "in_r²SCAN": {"bader_charge_without_and_with_the_hole_e": [0.12, -1.25], "species'_gain_of_bader_electrons_with_the_hole": 0.21, "correction_for_the_hole's_images_already_included_eV": 2.96}}, {"line": "C 1s", "atom": "C6", "which_is": "C in C5H8O2, bonded to 3 H and C", "atoms_like_it_with_itself": 2, "bond_lengths_ang": {"H": [1.09, 1.09, 1.09], "C": [1.49]}, "height_over_the_clean_face's_outermost_heavy_atom_ang": 2.3, "binding_energy_eV": {"r²SCAN": 289.42, "HSE06": 289.43, "PBEsol": 289.38}, "shifts": [{"from": "free Hacac's C bonded to 3 H and C (the one at 291.21 eV in r²SCAN, 1.49 Å from its heavy neighbour)", "eV": {"HSE06": -1.81, "PBEsol": -1.82}, "initial-state_part_in_r²SCAN_eV": -0.49, "final-state_part_in_r²SCAN_eV": -1.3}], "in_r²SCAN": {"bader_charge_without_and_with_the_hole_e": [-0.01, -1.13], "species'_gain_of_bader_electrons_with_the_hole": 0.15, "range_of_the_like_atoms'_initial-state_shifts_from_this_one_eV": [0.0, 0.07], "correction_for_the_hole's_images_already_included_eV": 3.23}}, {"line": "Si 2p3/2", "atom": "Si7", "which_is": "surface Si bonded to H and 2 Si, and to C of the species", "atoms_like_it_with_itself": 1, "bond_lengths_ang": {"H": [1.5], "Si": [2.35, 2.35], "species C": [1.94]}, "height_over_the_clean_face's_outermost_heavy_atom_ang": -1.6, "binding_energy_eV": {"r²SCAN": 103.8, "HSE06": 103.9, "PBEsol": 103.85}, "shifts": [{"from": "the substrate's own line", "eV": {"r²SCAN": 0.55, "HSE06": 0.54, "PBEsol": 0.46}, "initial-state_part_in_r²SCAN_eV": 0.13, "final-state_part_in_r²SCAN_eV": 0.42}], "in_r²SCAN": {"bader_charge_without_and_with_the_hole_e": [1.24, -0.06], "correction_for_the_hole's_images_already_included_eV": 2.53}}, {"line": "Si 2p3/2", "atom": "Si8", "which_is": "surface Si bonded to N and 2 Si, and to O of the species", "atoms_like_it_with_itself": 1, "bond_lengths_ang": {"N": [1.71], "Si": [2.36, 2.36], "species O": [1.67]}, "height_over_the_clean_face's_outermost_heavy_atom_ang": -1.5, "binding_energy_eV": {"r²SCAN": 104.75, "HSE06": 104.83, "PBEsol": 104.71}, "shifts": [{"from": "the substrate's own line", "eV": {"r²SCAN": 1.5, "HSE06": 1.47, "PBEsol": 1.33}, "initial-state_part_in_r²SCAN_eV": 0.82, "final-state_part_in_r²SCAN_eV": 0.68}], "in_r²SCAN": {"bader_charge_without_and_with_the_hole_e": [1.58, 0.81], "correction_for_the_hole's_images_already_included_eV": 2.49}}], "agreement_of_the_functionals": {"shifts_whose_sign_they_agree_on": 8, "shifts_whose_sign_they_disagree_on": 0, "their_mean_span": "0.09 eV, or 5% of the shifts' mean size"}, "clean_face's_top_atoms'_binding_energies_in_r²SCAN_eV": ["Si bonded to N and 3 Si, 1.7 Å deep: 103.94", "Si bonded to H and 3 Si, 1.7 Å deep: 103.53", "Si bonded to 4 Si, 2.9 Å deep: 103.11"], "structure": {"about": "In Å, with z along the outward normal. The atoms with lines are numbered, and the rest of the species and the slab's nearest atoms follow.", "cell_ang": [[10.872, 0.0, 0.0], [0.0, 10.872, 0.0], [0.0, 0.0, 24.0]], "atoms": ["O1 0.00 0.00 0.00", "C2 1.01 -0.98 0.29", "O3 0.90 1.49 1.98", "C4 2.04 0.75 1.84", "C5 2.13 -0.34 1.07", "C6 3.16 1.32 2.63", "Si7 1.83 -1.84 -1.25", "Si8 -0.79 0.82 -1.22", "C 0.33 -2.04 1.17", "H 1.02 -2.84 1.43", "H -0.53 -2.47 0.65", "H -0.02 -1.56 2.09", "H 3.09 -0.85 1.06", "H 3.41 2.32 2.27", "H 2.87 1.41 3.68", "H 4.05 0.69 2.56", "H 0.24 1.11 1.37", "H 2.78 -2.79 -0.59", "N -1.81 1.90 -0.37", "H 1.57 3.17 0.94", "H -1.04 -4.57 -0.01", "Si 0.43 -3.19 -2.58", "Si 3.18 -0.42 -2.55", "Si -2.17 -0.57 -2.54", "Si 0.59 2.19 -2.55", "H -2.72 1.65 -0.02", "H -1.58 2.86 -0.18", "H 4.57 1.07 0.03", "H -3.03 -1.51 0.90", "Si -1.39 -4.11 -1.40", "N 2.07 3.75 0.28", "H 4.20 -3.80 0.44", "N -3.69 -1.93 0.25", "Si -3.10 -2.37 -1.33", "Si 4.08 1.40 -1.34", "H 1.74 4.70 0.34"]}, "run_times": ["the ground state of a slab in VASP, in PBEsol and then r²SCAN, with its answer to a field (103 atoms): 488 s on 16 vCPUs (AMD EPYC).", "the ground state of a slab in VASP, in PBEsol and then r²SCAN and then HSE06 (103 atoms): 488 s on 16 vCPUs (AMD EPYC).", "a core hole of a slab in VASP, in PBEsol and then r²SCAN, 8 runs (103 atoms): 218 to 431 s each on 16 vCPUs (AMD EPYC, Intel Xeon).", "a core hole of a slab in VASP, in PBEsol and then r²SCAN and then HSE06, 8 runs (103 atoms): 363 to 527 s each on 16 vCPUs (AMD EPYC, Intel Xeon)."]}